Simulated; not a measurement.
{"material": "amorphous Ti₀.₆Sr₀.₄O₁.₆ on Si", "family": "amorphous insulators on silicon, germanium and other cubic channels", "design": {"channel": "Si", "host": "Ti", "guest": "Sr", "share": 0.4, "nitrogen": 0}, "what": "one cell of amorphous Ti₀.₆Sr₀.₄O₁.₆", "formula": "Sr16Ti24O64", "method": "Quenched from the melt with the learned potential PET-MAD, which also gave the vibrations, and relaxed with its cell in r²SCAN (our DFT code). The gap with vibrations is from one snapshot, so its difference from the gap at rest is noisy. A gap is at Γ. It passes over one filled level for every 20 anions, and up to as many empty ones that are spread over fewer than ten atoms. The optical permittivity is from r²SCAN in VASP.", "check_against_measurements": {"summary": "This method failed its check, against internal photoemission from one group on 12 channels and photoemission from seven groups on silicon. Between channels, a change in the insulator's conduction edge over the channel's valence edge was 0.68 eV off (root mean square), where 0.5 was allowed and predicting no change gives 0.70. A change of insulator was 0.69 eV off for electrons, against 0.64, and 0.87 for holes, against 0.92. Without silica, both were about twice as far off as predicting no change. Against internal photoemission, the conduction edges of insulators other than silica lay 0.5 eV too low on silicon, on average, and 0.5 eV too high on germanium. Barriers for holes were 0.7 eV too high on average, and Al₂O₃'s and HfO₂'s on silicon 0.9 to 2.3 eV too high. Nine of the alloy channels weren't compared, SiGe among them. The channel's gap, which the barrier for electrons subtracts, is unchecked, as are the density, the permittivity and the bonds.", "properties": {}}, "caveats": ["By our own rule, a cell is partly crystallised if its cations' strongest Bragg peak is over half a perfect crystal's. Glassy ones have 0.15 to 0.4 of it, and some lie between.", "The hybrid's gaps of these glasses can miss those of real films by about 2 eV either way. Silica's is 9.9 eV against a measured 8.9 (Afanas'ev and Stesmans, 2000)."], "quench_ps": 13.8, "partly_crystallised": false, "density_g_cm3": 3.786, "optical_permittivity_zz": 3.776, "gap_ev": {"r2scan": 3.498, "hse06": 4.702, "dielectric_dependent_pbe0": 5.615, "dielectric_dependent_pbe0_with_vibrations": 5.564}, "cations": {"Sr": {"anions_around": 7.0, "median_bond_angstrom": 2.587}, "Ti": {"anions_around": 5.0, "median_bond_angstrom": 1.904}}, "largest_force_left_ev_angstrom": 0.053, "structure_from_learned_potential": {"lattice_angstrom": [[11.618, 0.0, 0.0], [0.0, 11.618, 0.0], [0.0, 0.0, 11.618]], "sites_fractional": [["O", 0.6827, 0.4178, 0.9533], ["Sr", 0.4457, 0.2711, 0.4764], ["Ti", 0.8856, 0.04, 0.2539], ["Sr", 0.937, 0.6445, 0.8763], ["O", 0.4405, 0.0975, 0.5944], ["O", 0.7411, 0.6374, 0.7644], ["O", 0.4933, 0.249, 0.8904], ["Sr", 0.8041, 0.4716, 0.1168], ["Sr", 0.2113, 0.7331, 0.9328], ["Ti", 0.4571, 0.1501, 0.7408], ["O", 0.6008, 0.7817, 0.1233], ["O", 0.2127, 0.3846, 0.138], ["Sr", 0.1788, 0.4111, 0.7375], ["Ti", 0.7246, 0.2669, 0.6032], ["O", 0.7275, 0.0713, 0.2459], ["O", 0.9143, 0.7234, 0.3287], ["O", 0.3387, 0.4286, 0.9035], ["O", 0.5825, 0.2461, 0.6859], ["Ti", 0.0578, 0.9407, 0.7873], ["O", 0.9154, 0.071, 0.082], ["Ti", 0.4146, 0.5042, 0.0174], ["Sr", 0.6741, 0.0353, 0.4585], ["O", 0.5574, 0.7314, 0.5976], ["O", 0.4843, 0.0114, 0.8118], ["O", 0.0006, 0.793, 0.5451], ["Ti", 0.3236, 0.272, 0.2075], ["O", 0.3363, 0.1863, 0.0603], ["Ti", 0.6411, 0.9358, 0.1986], ["O", 0.0099, 0.2991, 0.6579], ["Sr", 0.9381, 0.2182, 0.9112], ["O", 0.4551, 0.383, 0.1123], ["O", 0.7745, 0.336, 0.7435], ["Ti", 0.324, 0.2641, 0.9266], ["O", 0.4535, 0.2033, 0.2721], ["O", 0.5205, 0.5836, 0.1962], ["O", 0.3908, 0.7916, 0.7923], ["O", 0.7924, 0.879, 0.1348], ["Sr", 0.3407, 0.9184, 0.6254], ["O", 0.9989, 0.752, 0.0701], ["O", 0.9779, 0.3655, 0.0765], ["O", 0.5362, 0.0049, 0.1156], ["Ti", 0.8723, 0.8091, 0.4698], ["Ti", 0.6418, 0.304, 0.8425], ["O", 0.0578, 0.7794, 0.7663], ["Ti", 0.0193, 0.7733, 0.2227], ["O", 0.7159, 0.1847, 0.9046], ["Sr", 0.0506, 0.3053, 0.2679], ["O", 0.7613, 0.6405, 0.9979], ["O", 0.2192, 0.6259, 0.7202], ["Sr", 0.5681, 0.6974, 0.3829], ["O", 0.1151, 0.5501, 0.9516], ["O", 0.5778, 0.9046, 0.3361], ["Ti", 0.1001, 0.6777, 0.6384], ["O", 0.8533, 0.8641, 0.9253], ["O", 0.6578, 0.2516, 0.4526], ["O", 0.3129, 0.2008, 0.778], ["O", 0.5175, 0.6088, 0.951], ["O", 0.388, 0.7776, 0.2539], ["O", 0.1562, 0.99, 0.6833], ["Sr", 0.9624, 0.5491, 0.4389], ["O", 0.1575, 0.2922, 0.9174], ["O", 0.9979, 0.5559, 0.6502], ["O", 0.9448, 0.1466, 0.3394], ["O", 0.7889, 0.1311, 0.6082], ["O", 0.6269, 0.8358, 0.8934], ["Ti", 0.9553, 0.9237, 0.0389], ["Ti", 0.4453, 0.7269, 0.1241], ["Ti", 0.2677, 0.7414, 0.3787], ["Ti", 0.5156, 0.4444, 0.2569], ["O", 0.944, 0.0427, 0.7696], ["O", 0.7723, 0.6749, 0.4985], ["Sr", 0.9955, 0.1039, 0.5641], ["Ti", 0.1149, 0.4125, 0.0179], ["O", 0.5979, 0.4796, 0.4006], ["Sr", 0.4221, 0.5943, 0.6779], ["O", 0.9489, 0.4307, 0.8391], ["Sr", 0.5855, 0.2019, 0.0994], ["O", 0.655, 0.3632, 0.2287], ["O", 0.2825, 0.8813, 0.4313], ["O", 0.3212, 0.4275, 0.5712], ["Sr", 0.3589, 0.0001, 0.241], ["Ti", 0.6465, 0.5534, 0.8723], ["O", 0.012, 0.9286, 0.2095], ["Ti", 0.7048, 0.7238, 0.6328], ["O", 0.8567, 0.4283, 0.3115], ["O", 0.8583, 0.9471, 0.3968], ["O", 0.2262, 0.1843, 0.2801], ["O", 0.3867, 0.8399, 0.0214], ["O", 0.0867, 0.9424, 0.9467], ["O", 0.3681, 0.4094, 0.3295], ["Ti", 0.7286, 0.7901, 0.0134], ["O", 0.8102, 0.3929, 0.5349], ["O", 0.3288, 0.6185, 0.0733], ["O", 0.1694, 0.6487, 0.4907], ["Ti", 0.9135, 0.4113, 0.6934], ["Ti", 0.2705, 0.4934, 0.4419], ["Sr", 0.743, 0.996, 0.7898], ["O", 0.1343, 0.4338, 0.408], ["O", 0.7665, 0.8676, 0.6074], ["O", 0.5721, 0.471, 0.7699], ["Ti", 0.7242, 0.3845, 0.3821], ["O", 0.3731, 0.6295, 0.432], ["O", 0.1598, 0.7238, 0.2629], ["Ti", 0.4726, 0.8717, 0.8904]]}, "structure_after_r2scan": {"lattice_angstrom": [[11.582, 0.211, 0.125], [0.211, 11.739, 0.009], [0.125, 0.009, 11.537]], "sites_fractional": [["O", 0.6864, 0.4142, 0.951], ["Sr", 0.4442, 0.2751, 0.4796], ["Ti", 0.8834, 0.0408, 0.2515], ["Sr", 0.9376, 0.639, 0.8711], ["O", 0.4493, 0.0988, 0.5931], ["O", 0.74, 0.6334, 0.756], ["O", 0.4975, 0.2459, 0.8938], ["Sr", 0.7959, 0.4747, 0.1188], ["Sr", 0.2089, 0.7302, 0.9332], ["Ti", 0.4606, 0.1494, 0.7417], ["O", 0.5996, 0.7826, 0.1225], ["O", 0.2085, 0.3877, 0.1451], ["Sr", 0.1787, 0.4125, 0.7419], ["Ti", 0.7328, 0.2623, 0.6042], ["O", 0.7226, 0.0696, 0.2442], ["O", 0.9101, 0.7242, 0.3254], ["O", 0.3418, 0.4311, 0.9068], ["O", 0.5957, 0.2316, 0.6936], ["Ti", 0.0603, 0.9377, 0.7853], ["O", 0.9115, 0.0672, 0.079], ["Ti", 0.4185, 0.5061, 0.0174], ["Sr", 0.6677, 0.0417, 0.4578], ["O", 0.5488, 0.7345, 0.5971], ["O", 0.4755, 0.009, 0.811], ["O", 0.9916, 0.7875, 0.5428], ["Ti", 0.322, 0.2761, 0.2142], ["O", 0.3389, 0.1932, 0.0665], ["Ti", 0.6406, 0.935, 0.1984], ["O", 0.0199, 0.2985, 0.6489], ["Sr", 0.9421, 0.2177, 0.9143], ["O", 0.4574, 0.3863, 0.1155], ["O", 0.7875, 0.3185, 0.7475], ["Ti", 0.3297, 0.2696, 0.9305], ["O", 0.4511, 0.2012, 0.2791], ["O", 0.525, 0.5855, 0.1922], ["O", 0.3903, 0.7897, 0.7923], ["O", 0.7901, 0.8759, 0.1293], ["Sr", 0.3559, 0.9173, 0.6241], ["O", 0.9998, 0.7505, 0.0665], ["O", 0.9743, 0.3677, 0.0798], ["O", 0.5344, 0.0057, 0.1175], ["Ti", 0.8646, 0.8121, 0.4682], ["Ti", 0.6483, 0.2956, 0.847], ["O", 0.0532, 0.779, 0.763], ["Ti", 0.018, 0.7715, 0.2204], ["O", 0.7211, 0.1789, 0.9147], ["Sr", 0.0445, 0.3084, 0.274], ["O", 0.7607, 0.6394, 0.9918], ["O", 0.2177, 0.6239, 0.7214], ["Sr", 0.5667, 0.701, 0.3809], ["O", 0.1137, 0.5486, 0.9531], ["O", 0.5769, 0.9067, 0.3389], ["Ti", 0.0986, 0.676, 0.6381], ["O", 0.8529, 0.8614, 0.9203], ["O", 0.6576, 0.2573, 0.4579], ["O", 0.3188, 0.2132, 0.776], ["O", 0.5184, 0.6042, 0.9407], ["O", 0.3875, 0.7826, 0.2554], ["O", 0.1639, 0.9834, 0.6833], ["Sr", 0.9568, 0.5544, 0.4405], ["O", 0.1617, 0.2952, 0.923], ["O", 0.0, 0.5548, 0.651], ["O", 0.9411, 0.1469, 0.3345], ["O", 0.7998, 0.1272, 0.5969], ["O", 0.6266, 0.8364, 0.8873], ["Ti", 0.951, 0.9189, 0.0364], ["Ti", 0.4451, 0.7293, 0.1244], ["Ti", 0.2662, 0.7434, 0.379], ["Ti", 0.5141, 0.4494, 0.2587], ["O", 0.9472, 0.044, 0.7669], ["O", 0.7653, 0.6796, 0.4949], ["Sr", 0.0067, 0.1021, 0.5606], ["Ti", 0.113, 0.4138, 0.0236], ["O", 0.5936, 0.4862, 0.4043], ["Sr", 0.4227, 0.5904, 0.6781], ["O", 0.9524, 0.4271, 0.8358], ["Sr", 0.5875, 0.1996, 0.1077], ["O", 0.6533, 0.3629, 0.2352], ["O", 0.2792, 0.8802, 0.4362], ["O", 0.319, 0.4322, 0.5714], ["Sr", 0.3598, 0.0057, 0.2498], ["Ti", 0.6498, 0.5455, 0.8635], ["O", 0.008, 0.9253, 0.2069], ["Ti", 0.6971, 0.7272, 0.6313], ["O", 0.8519, 0.4356, 0.3147], ["O", 0.8549, 0.9485, 0.3944], ["O", 0.2244, 0.1904, 0.2885], ["O", 0.3841, 0.8402, 0.0215], ["O", 0.0862, 0.9364, 0.9446], ["O", 0.3679, 0.412, 0.3303], ["Ti", 0.7271, 0.7888, 0.0074], ["O", 0.8092, 0.3937, 0.5396], ["O", 0.3317, 0.6221, 0.0748], ["O", 0.1687, 0.6483, 0.4891], ["Ti", 0.917, 0.4055, 0.6899], ["Ti", 0.2659, 0.4987, 0.4424], ["Sr", 0.747, 0.9977, 0.7864], ["O", 0.133, 0.4392, 0.4062], ["O", 0.7559, 0.8692, 0.6063], ["O", 0.5801, 0.4628, 0.7618], ["Ti", 0.721, 0.3898, 0.3877], ["O", 0.3726, 0.6298, 0.4266], ["O", 0.1602, 0.7256, 0.2627], ["Ti", 0.4696, 0.8699, 0.8885]]}, "run_times": ["r²SCAN and HSE06 on the channel's crystal in our DFT code (8 atoms): 26 s on 16 vCPUs (Intel Xeon).", "melt, quench and vibrations of the glass with PET-MAD, 6 runs (104 atoms): 2,027 to 2,237 s each on 4 vCPUs (AMD EPYC).", "r²SCAN relaxation of the glass in our DFT code, 6 runs (104 atoms): 113 to 345 s each on 16 vCPUs (AMD EPYC).", "levels of the glass in our DFT code, once with HSE06 and twice with dielectric-dependent PBE0, 6 runs (104 atoms): 245 to 674 s each on 16 vCPUs (AMD EPYC, Intel Xeon).", "melt and quench of the insulator on the channel with PET-MAD, 10 runs (221 atoms): 773 to 1,249 s each on 16 vCPUs (AMD EPYC, Intel Xeon).", "r²SCAN relaxation of the stack in our DFT code, 10 runs (221 atoms): 210 to 404 s each on 16 vCPUs (AMD EPYC, Intel Xeon)."]}